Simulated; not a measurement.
{"formula": "Ti3Rh4Cu", "space_group": "P4/mmm", "property": "Bader charges", "method": {"name": "r²SCAN, with Bader's analysis of the density", "program": "our DFT code", "known_error": "In our tests on over 100 crystals, our DFT code's and VASP's mean charges of an element differed by 0.01 e in the median, and by about 0.3 e at most, in perchlorates, where our DFT code's match a calculation with all the electrons."}, "notes": ["A Bader charge is not an oxidation state: in a salt it's usually smaller, and in an alloy it also counts how the atoms share the space.", "Our own script averages the atoms' charges, and gives any maximum of the density on a bond between two like atoms of a non-metal or metalloid to those atoms.", "Electrons between the atoms, as in an electride, count as an atom's unless the density has a maximum there."], "structure": {"cell": {"a": 4.321, "c": 6.054}, "sites": [["Ti", "1a", 0, 0, 0], ["Ti", "1b", 0, 0, 0.5], ["Ti", "1c", 0.5, 0.5, 0], ["Rh", "4i", 0, 0.5, 0.246], ["Cu", "1d", 0.5, 0.5, 0.5]], "relaxed_in": "r²SCAN", "starting_structure": "a calculated one from the Alexandria database"}, "values": {"mean_charges_e": {"Ti": 1.51, "Rh": -1.13, "Cu": 0.0}, "mean_basin_volumes_Å3": {"Ti": 9.1, "Rh": 18.5, "Cu": 11.8}}, "ground_state": {"method": "r²SCAN", "program": "our DFT code", "energy_above_hull_meV_per_atom": 28, "magnetic_order": "none"}, "notes_on_the_results": {"notes": ["The remaining notes are on the crystal's structure and ground state.", "The crystal lies 28 meV per atom above another structure of this formula, one built by analogy with a form of Ti₃Co₄Cu, in space group R-3m."]}, "run_times": {"this_property": ["Our DFT code, r²SCAN single point with Bader charges (8 atoms, 768 k-points): 19 s on 4 vCPUs (AMD EPYC)."]}}